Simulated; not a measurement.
{"formula": "MgSn2O3", "space_group": "Pnma", "property": "relaxed structure and formation energy", "method": {"name": "r²SCAN", "program": "dft", "known_error": "On oxides and halides in our tests, it missed measured formation enthalpies by 0.07 eV per atom and volumes by 1% on average. Its competing phases and elements may have used any of our builds. Put on one zero, their energies agreed within 0.13 meV per atom in nine of ten, but about one magnetic run in fifty ended in another state."}, "notes": ["A learned potential took the relaxation's first steps, and DFT finished it. No distortion of lower symmetry was looked for, except any that an order of spins or orbitals brings, so the crystal may be unstable against one.", "The values with spin–orbit coupling rest on a further run, with no atom moved. All the others leave it out.", "The hull is built from a list of measured and predicted phases of these elements, in the same method. Most of those were relaxed by a learned potential and then loosely by DFT, which in a few left the potential's cell as it was.", "A label such as Sn1 counts that element's sites, in the structure's order.", "The formation energy is relative to hcp Mg, grey Sn and O₂ molecules.", "Our list of phases has no other structure of this formula, so none was compared.", "The gap in r²SCAN is typically 20 to 30% too narrow, by our tests."], "structure": {"cell": {"a": 6.298, "b": 3.62, "c": 16.485}, "sites": [["Mg", "4c", 0.2205, 0.25, 0.1681], ["Sn", "4c", 0.2677, 0.25, 0.5037], ["Sn", "4c", 0.3571, 0.25, 0.8326], ["O", "4c", 0.0409, 0.25, 0.2675], ["O", "4c", 0.088, 0.25, 0.0513], ["O", "4c", 0.1771, 0.25, 0.6346]], "relaxed_in": "r²SCAN", "before_relaxation": {"source": "a calculated one from the Open Quantum Materials Database", "space_group": "Pnma", "cell": {"a": 6.286, "b": 3.638, "c": 16.505}, "sites": [["Mg", "4c", 0.2236, 0.25, 0.168], ["Sn", "4c", 0.2635, 0.25, 0.5031], ["Sn", "4c", 0.3507, 0.25, 0.8323], ["O", "4c", 0.0403, 0.25, 0.2663], ["O", "4c", 0.0892, 0.25, 0.0518], ["O", "4c", 0.176, 0.25, 0.6351]]}}, "values": {"formation_energy_eV_per_atom": -1.83, "energy_above_hull_meV_per_atom": 101, "cohesive_energy_eV_per_atom": 4.62, "band_gap_eV": 1.28, "gap_is_direct": false, "least_direct_gap_eV": 1.67, "density_g_per_cm3": 5.47, "volume_Å3_per_atom": 15.66, "magnetic_order": "none", "formation_energy_with_spin_orbit_eV_per_atom": -1.823, "band_gap_with_spin_orbit_eV": 1.27, "least_direct_gap_with_spin_orbit_eV": 1.65, "dimensions_of_bonding": 3, "is_polar": false, "nearest_neighbours_Å": {"Mg–O": 1.99, "Sn–O": 2.09}, "neighbours": {"Mg": "5 O at 1.99 to 2.28 Å [distorted MgO₅ square pyramid]", "Sn1": "4 O (2 at 2.17, 1 at 2.21 and 1 at 2.23 Å) [SnO₄, all to one side, with angles of 76, 113 and 129°]", "Sn2": "3 O (1 at 2.09 and 2 at 2.20 Å) [SnO₃, with angles of 81 and 111°]", "O1": "2 Mg at 1.99 and 2.28 Å and 2 Sn at 2.20 Å", "O2": "1 Mg at 2.10 Å and 3 Sn (2 at 2.17 and 1 at 2.21 Å)", "O3": "2 Mg at 2.00 Å and 2 Sn at 2.09 and 2.23 Å"}, "shortest_distances_of_other_pairs_Å": {"Mg–Sn": 3.22, "Sn–Sn": 3.44, "Mg–Mg": 3.62}, "lowest_mixture_of_other_formulas": [{"formula": "Mg2SnO4", "space_group": "P4_122", "share_of_atoms": 0.583, "formation_energy_eV_per_atom": -2.511, "structure_is_from": "Alexandria"}, {"formula": "SnO2", "space_group": "P4_2/mnm", "share_of_atoms": 0.25, "formation_energy_eV_per_atom": -1.869, "structure_is_from": "the Materials Project"}, {"formula": "Sn", "share_of_atoms": 0.167}], "energy_above_that_mixture_meV_per_atom": 101}, "notes_on_the_results": {"notes": ["Through its 5 O, Mg shares edges with 4 Sn, and corners with 4 Mg (Mg–O–Mg 130 to 152°) and 3 Sn. Through its 4 O, Sn1 shares edges with 2 Mg and 2 Sn, and corners with 1 Mg and 3 Sn (Sn–O–Sn 113 to 120°). Through its 3 O, Sn2 shares edges with 2 Mg, and corners with 2 Mg and 3 Sn (Sn–O–Sn 111 to 120°).", "No moments survive from a start with parallel spins.", "The band gap is indirect, from Γ to the zone-boundary point k = (0.5, 0, 0). The least direct gap lies at Γ. Here k is in the reciprocal axes of the conventional cell."]}, "run_times": {"relaxation_and_ground_state": ["The learned potential PET-MAD, first guess at the structure, which DFT may not use (24 atoms): 12 s on 4 vCPUs (Intel Xeon).", "r²SCAN single point, 3 runs (24 atoms): from 5 s (16 k-points) to 28 s (100 k-points) on 4 vCPUs, summing to 58 s.", "r²SCAN relaxation (24 atoms, 30 k-points, 7 steps): 29 s on 4 vCPUs (Intel Xeon 6975P-C).", "r²SCAN single point with band energies, 2 runs (24 atoms, 30 k-points): 28 s (bands at 15 k-points) and 36 s (bands at 57 k-points) on 4 vCPUs (Intel Xeon).", "r²SCAN+SOC single point with band energies (24 atoms, 16 k-points, bands at 13 k-points): 19 s on 16 vCPUs (Intel Xeon).", "Together these used 16 vCPU-minutes."]}}